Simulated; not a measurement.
{"formula": "Y5Ir2Ga", "space_group": "I4/mcm", "property": "Mössbauer parameters", "of": {"nucleus": "193Ir"}, "method": {"name": "r²SCAN", "program": "dft", "known_error": "These runs use the DFT code's usual PAW data, as the ground state did."}, "notes": ["The hyperfine field rests on the calculated magnetic order, leaves out its orbital and dipolar parts, which can be as large, and isn't given as a value. It has hardly been tested at this nucleus, and may be several times off.", "Spin–orbit coupling is left out, which can move the gradients at and beside Ir. In our tests it moved some heavy elements' by next to nothing, and Bi's in Bi₂Se₃ by over half.", "The gradients are those of the magnetic state, whose order, uneven filling of the orbitals or slight distortion can give a site a gradient or an asymmetry that the structure's symmetry forbids."], "caution": "The crystal's structure or ground state is in some doubt; see the notes after the results.", "values": {"sites": {"Ir": {"isomer_shift_mm_per_s": 2.49, "quadrupole_splitting_mm_per_s": -2.74, "Vzz_1e21_V_per_m2": -17.7, "asymmetry": 0.16, "Vzz_axis": "at right angles to c (towards a neighbouring Ir)", "contact_hyperfine_field_T": null}}}, "structure": {"cell": {"a": 7.683, "c": 13.311}, "sites": [["Y", "4c", 0, 0, 0], ["Y", "16l", 0.1611, 0.6611, 0.1383], ["Ir", "8h", 0.3612, 0.8612, 0], ["Ga", "4a", 0, 0, 0.25]], "relaxed_in": "r²SCAN", "starting_structure": "a calculated one from the Alexandria database"}, "ground_state": {"method": "r²SCAN", "program": "dft", "energy_above_hull_meV_per_atom": 33, "magnetic_order": "ferromagnetic", "kind_of_order_is_decided_in_this_method": false}, "notes_on_the_results": {"notes": ["The parameters are for atoms at rest. Velocities are for the γ ray of 73 keV. The splitting has the sign of eQVzz, for the ground level's tabulated quadrupole moment Q of +751 mb (Stone, IAEA, INDC(NDS)-0833, 2021).", "At Ir the calculation gives a contact hyperfine field of +2.5 T, counted as positive along the crystal's net spin moment.", "By Löwdin's projections in the DFT code, Ir's d orbitals hold 8.17 electrons, and dxy + dx²−y² − (dxz + dyz)/2 − dz² is +0.04, with z along the axis of Vzz. These counts move charge from anions to cations, so they compare only between sites with like neighbours, and to about 0.03 electron. A positive imbalance makes Vzz more positive, but uneven p orbitals, which aren't counted, often outweigh it.", "The isomer shift is against Ir metal, from the density at the nucleus by a straight line that is fitted to the measured shifts of 7 sites. So few sites make the known error itself unsure, and five of them are complex ions, which we calculated in salts of our own choice.", "The remaining notes are on the crystal's structure and ground state.", "The magnetic order is undecided, since the lowest states are too close to rank with confidence. DFT often gives a metal weak moments that the real one lacks, so this one's may not be real."]}, "run_times": {"this_property": ["r²SCAN single point with electric field gradients (16 atoms, 600 k-points, spin-polarised): 4.5 min on 16 vCPUs (Intel Xeon).", "r²SCAN single point with electric field gradients on a coarser k-mesh as a check (16 atoms, 245 k-points, spin-polarised): 4.0 min on 4 vCPUs (Intel Xeon).", "r²SCAN single point (16 atoms, 245 k-points, spin-polarised): 55 s on 16 vCPUs (Intel Xeon).", "Together these used 1.7 vCPU-hours."]}}